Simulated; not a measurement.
{"formula": "Be2Ge2As3P", "space_group": "C2", "property": "self-trapping of a carrier as a small polaron", "of": {"carrier": "hole"}, "method": {"name": "r²SCAN supercell at one k-point, searched from several distortions in PBEsol, with the carrier's self-interaction avoided by taking its energy from an orbital of the distorted, neutral cell and its forces from a run with a twentieth of it", "program": "VASP 6.6.1, with our DFT code for the permittivities", "known_error": "In 34 cases in oxides and halides, of which only three were free holes, it agreed with measurement on whether a carrier traps itself."}, "notes": ["A starting distortion around a single atom was calculated for As and P, and for no other element.", "Only a few of the crystal's bonds and sites were distorted, so a trap elsewhere isn't ruled out."], "structure": {"cell": {"a": 11.984, "b": 5.35, "c": 5.342, "beta": 116.46}, "sites": [["Be", "4c", 0.1216, 0, 0.8631], ["Ge", "4c", 0.1235, 0.4864, 0.379], ["As", "2a", 0, 0.7696, 0], ["As", "4c", 0.2501, 0.2428, 0.2199], ["P", "2b", 0, 0.2189, 0.5]], "relaxed_in": "r²SCAN", "starting_structure": "a calculated one from the Open Quantum Materials Database"}, "values": {"trapping_energy_eV": 0.0}, "ground_state": {"method": "r²SCAN", "program": "our DFT code", "energy_above_hull_meV_per_atom": 3, "magnetic_order": "none"}, "notes_on_the_results": {"notes": ["The supercell has 48 atoms, and its images lie 10.0 Å apart. In that cell, at one mean-value k-point, away from Γ, VASP relaxed three starting distortions with PBEsol, in which none bound the hole, and then the likeliest of them with r²SCAN. In r²SCAN, at that k-point, the undistorted cell's highest filled orbital is 49% on As, 23% on P, 16% on Ge and 12% on Be, counting only what lies within spheres about the atoms.", "No self-trapped hole was found. From the likeliest starting structure it spread too far to count as localised in both functionals, even when the forces that it exerts on the atoms were artificially increased. So the trapping energy is given as 0. A large polaron, wider than the cell, isn't ruled out.", "The remaining notes are on the crystal's structure and ground state.", "At its size, the gap in r²SCAN is typically 20 to 40% too narrow, by our tests, and can be under half the real one."]}, "run_times": {"this_property": ["Our DFT code, r²SCAN single point (8 atoms, 60 k-points): 11 s on 4 vCPUs (AMD EPYC).", "Our DFT code, r²SCAN DFPT Γ-point phonons, permittivity and Born charges with their ground state (8 atoms, 128 k-points, 432-point k-mesh for the density and further k-points of its own for the field's response): 1.8 min on 16 vCPUs (AMD EPYC)."]}}